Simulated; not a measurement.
{"formula": "BaZn(BO3)F", "space_group": "P-6", "property": "point defect", "of": {"defect": "Ho on Ba's site"}, "method": {"name": "HSE06 supercell at one k-point, with the atoms held where r²SCAN left them after a search in PBEsol, and corrected for its size, with the 4f electrons of Ho held in the core, as many as Ho³⁺ has", "program": "VASP 6.6.1, with our DFT code for the band gap and the permittivities, and pydefect 0.10.1 for the correction", "known_error": "This sort of defect wasn't checked systematically, but donors' levels deeper than 0.1 eV were 0.3 eV from measured ones on average, and anion vacancies' 0.5 eV; any level at which the 4f shell of Ho gains or loses an electron is missing, and so is any charge that needs one."}, "notes": ["Charges from +1 to −1 were calculated, in a supercell of 56 atoms whose images lie 10.0 Å apart. There, at one mean-value k-point, away from Γ, VASP relaxed twelve defect structures with PBEsol, and then, with r²SCAN, the best at each charge that the defect held. A relaxation stops, often at its first step in the second functional, once it is predicted to gain under 4 meV more in the first or 8 meV in the second, and that gain is counted. One that runs out of steps may have up to 50 meV left. The size correction (after Kumagai and Oba) uses a static permittivity of 8.9 to 11.7 by axis.", "The 4f electrons of Ho are held in the core, so any band edge, level or trapping that they would bring is left out.", "This Ho has its usual valence at a charge of +1, so at −1 the last electrons may be trapped on the host's atoms beside it. Only the nearest neighbours are listed, so longer bonds may be left out.", "The remaining notes are on the crystal's structure and ground state.", "The gap in r²SCAN is typically 20 to 30% too narrow, by our tests."], "caution": "Some of these results are doubtful; see the notes after them.", "values": {"host_band_gap_eV": 5.47, "stable_charges": [1, -1], "transition_levels": [{"charges": "+1/-1", "above_valence_band_eV": 4.63, "below_conduction_band_eV": 0.84}]}, "structure": {"cell": {"a": 5.062, "c": 4.294}, "sites": [["Ba", "1a", 0, 0, 0], ["Zn", "1d", "1/3", "2/3", 0.5], ["B", "1f", "2/3", "1/3", 0.5], ["O", "3k", 0.3837, 0.074, 0.5], ["F", "1c", "1/3", "2/3", 0]], "relaxed_in": "r²SCAN", "starting_structure": "a measured one from the Crystallography Open Database"}, "ground_state": {"method": "r²SCAN", "program": "our DFT code", "energy_above_hull_meV_per_atom": 8, "magnetic_order": "none"}, "notes_on_the_results": {"notes": ["VASP then ran HSE06 on three of the defect's structures and on the perfect cell, with the atoms held. Those are the states that were stable in r²SCAN or might become so, and the hybrid hasn't tested any other charge. The valence-band top is the perfect cell's highest level, moved by r²SCAN's step from its k-point to the true top, and the gap of 5.5 eV is HSE06's by our DFT code.", "As the Fermi level rises through the gap, the defect's charge goes from +1 to −1. (+1/−1) lies 4.63 eV above the valence-band top and 0.84 eV below the conduction-band bottom. It takes more than one electron at once (negative U), and there the charge 0 lies 0.77 eV higher by a hydrogen-like estimate.", "Counting from the valence-band top, the study from r²SCAN's energies, in the same gap, has (+1/−1) at 4.51 eV.", "At a charge of +1, it has 3 F at 2.24 to 2.28 Å and 4 O at 2.39 to 2.43 Å, where Ba had 6 O at 2.79 Å and 3 F at 2.92 Å (of which 2 O are now 3.15 Å away), and 2 F atoms have moved 0.8 to 1.1 Å towards the defect's site. At a charge of −1, it has 2 F at 2.25 to 2.36 Å and 6 O at 2.46 to 2.62 Å, where Ba had 6 O at 2.79 Å and 3 F at 2.92 Å (of which 1 F is now 3.85 Å away), and lies 0.4 Å off the site, and one F atom has moved 2.9 Å off its site.", "HSE06 often makes so wide a gap too narrow, by a few tenths of an eV or, in the widest, by over 2 eV, so levels may lie further from one edge or both than is given, and one just inside the true gap may be missed."]}, "run_times": {"this_property": ["Our DFT code, r²SCAN single point (7 atoms, 150 k-points): 5 s on 4 vCPUs (Intel Xeon 6975P-C).", "Our DFT code, HSE06 single point with band energies (7 atoms, 80 k-points, bands at 3 k-points): 20 s on 16 vCPUs (AMD EPYC).", "Our DFT code, r²SCAN single point with band energies (7 atoms, 252 k-points, bands at 4 k-points): 7 s on 4 vCPUs (AMD EPYC).", "Our DFT code, r²SCAN DFPT Γ-point phonons, permittivity and Born charges with their ground state (7 atoms, 150 k-points, further k-points of its own for the field's response): 10 s on 16 vCPUs (AMD EPYC).", "pydefect, finite-size charge corrections, 14 runs: 2 to 4 s each on 4 vCPUs, summing to 39 s.", "Its runs, timed or not, include those on the perfect crystal, and the semilocal search for the defect's structures."]}}